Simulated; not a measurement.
{"material": "amorphous Zn₈₀W₂₀ oxide", "nominal_atomic_percent": {"O": 58.33, "W": 8.33, "Zn": 33.33}, "how_its_cells_were_made": "The learned potential PET-MAD-S 1.6 cooled 6 melts of about 96 atoms (starting temperature 3600 to 4200 K) at 80 to 91 K/ps, with its pressure corrected to DFT's, to 45% of their starting temperature, and then to 300 K in a few ps. VASP, in r²SCAN+rVV10 without spin, then relaxed each glass's atoms and volume at 0 K. Springs kept the hot anions from pairing. So fast a quench leaves more disorder than a real glass has, and the composition may really crystallise or unmix.", "cell": "Number 2 of 6. One cell's values scatter about the glass's.", "atoms_in_the_cell": {"O": 56, "W": 8, "Zn": 32}, "structure": {"method": "A learned potential's quench, last relaxed in r²SCAN+rVV10 by our DFT code.", "cubic_cell_side_angstrom": 10.534, "positions_angstrom": {"O": [[3.18, 8.76, 8.43], [6.77, 0.76, 2.91], [10.2, 5.0, 3.43], [2.04, 7.07, 0.33], [0.28, 1.81, 8.83], [9.08, 8.2, 8.17], [3.44, 2.79, 7.67], [0.63, 7.97, 6.0], [10.53, 5.22, 5.9], [4.06, 6.04, 7.8], [0.5, 9.88, 9.53], [2.06, 5.56, 2.41], [4.38, 0.86, 5.52], [6.5, 8.58, 1.84], [7.89, 6.08, 6.9], [7.52, 5.91, 2.01], [2.74, 5.46, 5.19], [5.74, 6.22, 4.85], [1.38, 4.22, 8.47], [2.54, 1.25, 9.6], [4.64, 5.09, 2.42], [5.0, 3.0, 9.98], [1.46, 10.23, 4.43], [9.49, 10.29, 3.31], [1.46, 2.47, 0.93], [6.68, 0.54, 0.38], [6.99, 1.43, 5.4], [4.74, 6.66, 0.23], [0.01, 4.77, 0.41], [9.65, 1.15, 0.81], [1.46, 10.22, 1.36], [9.05, 3.13, 6.6], [8.24, 0.47, 8.15], [0.89, 8.0, 3.45], [9.75, 10.16, 5.99], [3.64, 7.8, 2.6], [3.71, 8.54, 5.58], [9.71, 7.69, 1.14], [5.28, 0.29, 8.12], [8.94, 7.82, 4.36], [5.25, 3.12, 4.01], [7.9, 6.04, 9.89], [8.11, 3.35, 9.6], [2.01, 0.28, 7.12], [0.6, 6.7, 8.83], [6.71, 8.94, 6.18], [4.56, 0.03, 3.15], [2.94, 4.79, 0.02], [6.1, 3.84, 7.49], [2.26, 2.91, 3.46], [4.31, 9.87, 0.58], [6.29, 8.32, 9.3], [1.17, 2.66, 6.2], [9.91, 2.41, 4.01], [7.8, 4.32, 4.55], [7.64, 3.14, 1.83]], "W": [[1.83, 1.91, 7.73], [1.29, 5.35, 9.89], [3.56, 6.32, 1.63], [10.29, 9.22, 4.47], [5.58, 1.39, 4.32], [0.76, 0.87, 0.22], [5.72, 10.13, 1.64], [9.46, 3.87, 5.03]], "Zn": [[1.79, 4.65, 6.61], [3.81, 10.38, 9.31], [4.92, 9.7, 6.53], [6.47, 4.89, 5.97], [7.85, 10.51, 6.29], [4.56, 7.47, 8.97], [6.72, 2.56, 0.21], [6.68, 6.99, 0.57], [7.13, 7.49, 4.9], [1.14, 6.23, 4.26], [7.23, 7.71, 7.74], [3.09, 9.27, 3.84], [5.37, 2.14, 7.84], [9.17, 6.63, 2.67], [9.91, 9.92, 7.98], [2.15, 8.84, 6.68], [8.47, 4.61, 0.68], [1.37, 1.59, 4.4], [4.55, 4.47, 8.71], [9.83, 6.84, 6.9], [6.86, 10.15, 9.15], [1.62, 8.35, 9.41], [9.22, 7.47, 9.91], [7.63, 4.81, 8.42], [0.88, 8.35, 1.55], [0.96, 3.86, 2.36], [8.96, 2.25, 8.35], [6.56, 4.5, 2.88], [3.53, 4.21, 3.91], [3.27, 2.77, 0.19], [4.15, 6.65, 5.9], [8.64, 1.54, 2.53]]}}, "density": {"method": "The volume that VASP's r²SCAN+rVV10 gave after the learned potential's quench.", "known_error": "It was 4% from the measured density (root mean square) in 45 oxide glasses and dense films.", "g_per_cm3": 6.33}, "thermal_conductivity": {"method": "Calculated by the harmonic theory of Allen and Feldman, in r²SCAN+rVV10 without spin, by our plane-wave PAW DFT code. That relaxed the cell's atoms again at its volume, to 0.003 eV/Å, and found its force constants by perturbation theory, at 500 eV and Γ. They were interpolated to 4×4×4 wavevectors, with the long-ranged forces of the Born charges. A mode's diffusivity sums its couplings to the others by the heat flux, and we gave that sum's delta function a Gaussian's standard deviation of 0.97 meV, which is four spacings of the lower half of the modes. The modes have Bose–Einstein statistics, and the structure is frozen at every temperature. Anharmonicity, the long free paths of sound waves, any electrons' heat and a film's interfaces are left out.", "known_error": "It usually reads low, and it failed its check on films. For about 55 bulk oxide glasses at room temperature, it gave a median 0.8 of the measured value, and 0.65 to 1.1 for eight in ten. About a quarter of those were measured as diffusivities, which we multiplied by our own heat capacities. For 19 oxide and nitride films the median was 0.8 too, but that range was 0.5 to 1.6, and it predicted the changes between one laboratory's films no better than assuming none. In–Zn and In–Ga–Zn oxides read 0.45 to 0.75, and no oxide of Hf or Zr could be checked. Other temperatures are nearly unchecked, and the cold values can be much lower still, as Si₃N₄'s was at 100 K.", "at_300_k_w_per_m_k": 0.67, "along_x_y_and_z_at_300_k_w_per_m_k": [0.616, 0.717, 0.676], "by_temperature_w_per_m_k": {"100 K": 0.416, "150 K": 0.521, "200 K": 0.59, "250 K": 0.637, "300 K": 0.67, "400 K": 0.711, "500 K": 0.733, "600 K": 0.747}}, "dielectric_response": {"method": "Perturbation theory in r²SCAN+rVV10 by our DFT code, on a shifted 2×2×2 mesh, with the ions' part from the harmonic modes at Γ. One soft mode can dominate that part in a cell.", "known_error": "These weren't themselves checked against measurements. In 356 oxide cells both constants were a median 2% above those of a method in VASP, whose static constant erred by about 25% against measured oxides. That one was 1.6 to 1.8 times too high for five of nine films with much La or Zr, and only 0.4 to 0.6 of the four highest measured constants, those of Nb₂O₅, SrTa₂O₆, LaLuO₃ and a bismuth borate.", "electronic_dielectric_constant": 4.26, "static_dielectric_constant": 15.6, "mean_born_charges_e": {"O": -2.05, "W": 5.48, "Zn": 2.22}}, "run_times": ["r²SCAN+rVV10 relaxation, perturbation theory with a field and Allen–Feldman sums in our DFT code (96 atoms): 509 s on 16 vCPUs (AMD EPYC)."]}